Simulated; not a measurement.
{"formula": "NaCoInF6", "space_group": "P-31c", "property": "relaxed structure and formation energy", "method": {"name": "r²SCAN+U (U = 2.3 eV on Co)", "program": "dft", "known_error": "On oxides and halides with a U in our tests, it missed measured formation enthalpies by 0.03 eV per atom and volumes by 1% on average. Its competing phases and elements may have used any of our builds. Put on one zero, their energies agreed within 0.13 meV per atom in nine of ten, but about one magnetic run in fifty ended in another state."}, "notes": ["A learned potential took the relaxation's first steps, and DFT finished it. No distortion of lower symmetry was looked for, except any that an order of spins or orbitals brings, so the crystal may be unstable against one.", "The hull is built from a list of measured and predicted phases of these elements, in the same method. Most of those were relaxed by a learned potential and then loosely by DFT, which in a few left the potential's cell as it was.", "The energies of the metals with a U, and of O₂, F₂ and Cl₂, each have a shift that is fitted to measured formation enthalpies.", "In our tests on fluorides of Cr and Co, the method favoured the metal's higher valence by about 0.2 eV per metal atom, which bears on the energy above the hull.", "The formation energy is relative to bcc Na, Co's fitted energy, tetragonal In and F₂'s fitted energy.", "Our list of phases has no other structure of this formula, so none was compared.", "In our tests on five chlorides and bromides, the gap in r²SCAN with a U was up to 1.5 eV too narrow. We have tested no fluoride, whose gap may be several eV too narrow.", "r²SCAN+U can choose the wrong magnetic order, or give one to a crystal that really has none."], "caution": "Some of these results are doubtful; see the notes after them.", "structure": {"cell": {"a": 5.474, "c": 9.407}, "sites": [["Na", "2b", 0, 0, 0], ["Co", "2c", "1/3", "2/3", 0.25], ["In", "2d", "2/3", "1/3", 0.25], ["F", "12i", 0.0051, 0.356, 0.1366]], "relaxed_in": "r²SCAN+U (U = 2.3 eV on Co)", "before_relaxation": {"source": "a calculated one from the Alexandria database", "space_group": "P-31c", "cell": {"a": 5.544, "c": 9.698}, "sites": [["Na", "2b", 0, 0, 0], ["Co", "2c", "1/3", "2/3", 0.25], ["In", "2d", "2/3", "1/3", 0.25], ["F", "12i", 0.0065, 0.3585, 0.138]]}}, "values": {"formation_energy_eV_per_atom": -2.707, "energy_above_hull_meV_per_atom": 23, "band_gap_eV": 3.5, "gap_is_direct": false, "least_direct_gap_eV": 3.56, "density_g_per_cm3": 4.23, "volume_Å3_per_atom": 13.56, "magnetic_order": "ferromagnetic", "kind_of_order_is_decided_in_this_method": false, "net_moment_μB_per_formula_unit": 3.0, "dimensions_of_bonding": 3, "is_polar": false, "nearest_neighbours_Å": {"Co–F": 2.05, "In–F": 2.09, "Na–F": 2.32}, "neighbours": {"Na": "6 F at 2.32 Å [NaF₆ octahedron]", "Co": "6 F at 2.05 Å [CoF₆ octahedron, angles 81 to 95°]", "In": "6 F at 2.09 Å [InF₆ octahedron, angles 80 to 96°]", "F": "1 Co at 2.05 Å, 1 In at 2.09 Å and 1 Na at 2.32 Å"}, "shortest_distances_of_other_pairs_Å": {"Co–In": 3.16, "Na–Co": 3.94, "Na–In": 3.94}, "lowest_mixture_of_other_formulas": [{"formula": "NaInF4", "space_group": "P2_1", "share_of_atoms": 0.667, "formation_energy_eV_per_atom": -2.914, "structure_is_from": "our own calculations"}, {"formula": "CoF2", "space_group": "P4_2/mnm", "share_of_atoms": 0.333, "formation_energy_eV_per_atom": -2.363, "structure_is_from": "the Materials Project"}], "energy_above_that_mixture_meV_per_atom": 23}, "notes_on_the_results": {"notes": ["The lowest orders that were compared lie within 1 meV per magnetic atom of each other, so in this method the crystal would order only below about 10 K, if at all, unless other pairs of spins couple more strongly.", "Through its 6 F, Na shares corners with 6 Co and 6 In. Through its 6 F, Co shares edges with 3 In, and corners with 6 Na. Through its 6 F, In shares edges with 3 Co, and corners with 6 Na.", "The magnetic order is undecided, since the lowest states are too close to rank with confidence.", "Occupations of the d shells' natural orbitals, out of 1 for each spin, with U = 2.3 eV on Co: Co, majority 1.00 × 5 and minority 1.00 × 2, 0.09 × 2, 0.03.", "The electrons with a U may settle in several states, and this is the lowest that a search found in this cell.", "The band gap runs from the top of the valence bands at M in the minority spin to the bottom of the conduction bands at Γ in the other. The least direct gap within one spin lies at Γ."]}, "run_times": {"relaxation_and_ground_state": ["The learned potential PET-OMat, first guess at the structure, which DFT may not use (18 atoms): 11 s on 4 vCPUs (AMD EPYC).", "r²SCAN+U single point, 8 runs (18 atoms, spin-polarised): from 21 s (32 k-points, light settings) to 28 s (48 k-points, light settings) on 4 vCPUs (Intel Xeon), summing to 3.2 min.", "r²SCAN+U single point, 6 runs (spin-polarised): from 5 s to 22 s (both of those: 36 atoms, 32 k-points, light settings) on 16 vCPUs, summing to 83 s.", "r²SCAN+U search for the lowest filling of the orbitals, 2 runs (18 atoms, 12 k-points, spin-polarised, light settings): 19 to 99 s each on 4 vCPUs (Intel Xeon).", "r²SCAN+U relaxation (18 atoms, 48 k-points, spin-polarised, 7 steps): 10 s on 16 vCPUs (AMD EPYC).", "r²SCAN+U single point (18 atoms, 48 k-points, light settings): 31 s on 4 vCPUs (Intel Xeon).", "r²SCAN+U single point with band energies, 2 runs (18 atoms, 196 k-points, spin-polarised): 14 s (bands at 9 k-points) and 19 s (bands at 53 k-points) on 16 vCPUs (Intel Xeon).", "Together these used 57 vCPU-minutes."]}}